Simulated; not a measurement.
{"formula": "RuIr2Zn", "space_group": "P4/mmm", "property": "plasma frequency and Fermi velocity", "method": {"name": "r²SCAN", "program": "The DFT code and BoltzTraP2 26.3.1", "known_error": "In our tests on 28 metals, its plasma frequencies missed the measured ones by 13% in the median and were mostly too high, most of all in the magnets Fe and FeSn, at 1.7 and 2.6 times the measured."}, "notes": ["BoltzTraP2 interpolated the bands from 315 irreducible k-points. The sums over the Fermi surface are at 300 K, without spin–orbit coupling. The plasma frequency is Drude's, unscreened. All electrons are taken to have one mean free path λ, which isn't calculated. Correlations that make electrons heavier are left out."], "values": {"plasma_frequency_eV": 6.3, "rms_fermi_velocity_1e5_m_per_s": 5.79, "resistivity_times_mean_free_path_1e-16_ohm_m2": 7.54, "lowest_plasma_frequency_eV": 5.41, "highest_plasma_frequency_eV": 6.7, "resistivity_times_mean_free_path_along_best_axis_1e-16_ohm_m2": 6.69, "resistivity_times_mean_free_path_along_worst_axis_1e-16_ohm_m2": 10.1}, "structure": {"cell": {"a": 2.732, "c": 7.405}, "sites": [["Ru", "1a", 0, 0, 0], ["Ir", "2h", 0.5, 0.5, 0.2467], ["Zn", "1b", 0, 0, 0.5]], "relaxed_in": "r²SCAN", "starting_structure": "a calculated one from the Alexandria database"}, "ground_state": {"method": "r²SCAN", "program": "dft", "energy_above_hull_meV_per_atom": 27, "magnetic_order": "none"}, "notes_on_the_results": {"notes": ["The plasma frequency is 6.70 eV in the ab plane and 5.41 along c, with a root mean square of 6.30. On their own k-mesh, these sums have 0.63 states per eV and atom at the Fermi level.", "The resistivity times λ is 6.69 × 10⁻¹⁶ Ω m² in the ab plane and 10.1 along c, with a harmonic mean of 7.54."]}, "run_times": {"this_property": ["r²SCAN single point with band energies, 3 runs (4 atoms, 768 k-points): from 9 s (bands at 140 k-points) to 14 s (bands at 320 k-points) on 4 vCPUs (AMD EPYC), summing to 34 s.", "BoltzTraP2, band interpolation and Boltzmann transport, 2 runs (4 atoms, 8 bands): 15 s (140 irreducible k-points) and 19 s (315 irreducible k-points) on 4 vCPUs (AMD EPYC).", "Together these used 4.5 vCPU-minutes."]}}